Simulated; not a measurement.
{"formula": "CaPt4In6", "space_group": "I-42m", "property": "orbital make-up of the electronic states", "method": {"name": "r²SCAN, with Löwdin's projections of the states", "program": "our DFT code", "known_error": "In our tests on 61 crystals, our DFT code and VASP agreed within 0.05 eV on a centre and 1 point on a share nine times in ten, but another choice of orbitals often changes a share by 10 to 60% of itself, and typically moves a centre by 0.1 eV, or by 0.3 for an early metal's d and 0.7 for a metal's p."}, "notes": ["Our DFT code projects the states on free atoms' orbitals, made orthogonal by Löwdin's method, and our own script averages over energy, so counts and shares are approximate.", "A shell's centre is the mean energy of the middle 80% of its filled states, over all its element's atoms, and its marks are the means around their 10% and 90% points. Its count includes its share of the bonds, so a formally empty shell has one too.", "Energies are from the Fermi level, and states are counted down to −12 eV, or −17 for In 5s and In 5p. A shell may have gaps between its marks, so its centre is a mean and needn't be a level. Weight in a distant band can pull a mark far out, and the centre too.", "Densities of states are of both spins, and are converged to about 5%, except beside narrow peaks and in dips. Those at the Fermi level are averaged over about 0.1 eV, so beside a steep edge they take in its tail.", "The rest of the states lies in shells that aren't named, such as most elements' outer s, or in no orbital, as between the atoms. Most metals' empty p shells aren't projected on, so their neighbours' counts and shares take in part of that weight.", "The empty d shell of Ca is projected on for the shares, and not for the counts.", "The d shell of Ca is wide enough to take in part of the neighbours' states, so its weight at the Fermi level can be too high.", "These states are calculated without spin–orbit coupling, which would split In 5p and Pt 5d."], "values": {"filled_shells": {"Pt 5d": {"electrons_per_atom": 9.0, "centre_eV": -3.33, "lower_mark_eV": -5.1, "upper_mark_eV": -2.0}, "In 5s": {"electrons_per_atom": 1.2, "centre_eV": -5.51, "lower_mark_eV": -8.2, "upper_mark_eV": -1.5}, "In 5p": {"electrons_per_atom": 2.0, "centre_eV": -3.11, "lower_mark_eV": -7.1, "upper_mark_eV": -0.4}}, "states_at_the_fermi_level_per_eV_per_atom": 0.45, "mean_states_per_eV_per_atom_in_ranges_from_the_fermi_level": {"−1.5 to 0 eV": 0.42, "−0.3 to 0 eV": 0.53, "0 to 0.3 eV": 0.26, "0 to 1.5 eV": 0.23}, "shares_at_the_fermi_level_percent": {"In 5p": 62, "Pt 5d": 17, "Ca 3d": 7, "In 5s": 7, "the rest": 8}, "states_at_the_fermi_level_per_eV_per_atom_of_its_element": {"Ca 3d": 0.36, "Pt 5d": 0.21, "In 5s": 0.055, "In 5p": 0.51}}, "structure": {"cell": {"a": 7.002, "c": 9.967}, "sites": [["Ca", "2a", 0, 0, 0], ["Pt", "8i", 0.1795, 0.1795, 0.4251], ["In", "4c", 0, 0.5, 0], ["In", "8i", 0.1704, 0.1704, 0.7068]], "relaxed_in": "r²SCAN", "starting_structure": "a calculated one from the Alexandria database"}, "ground_state": {"method": "r²SCAN", "program": "our DFT code", "energy_above_hull_meV_per_atom": 25, "magnetic_order": "none"}, "notes_on_the_results": {"notes": ["Within 1.5 eV of the Fermi level the density of states, per eV and atom and averaged over about 0.1 eV, is highest (0.56) at −0.10 eV. It stays above half of that from −1.68 to +0.13 eV, which reaches beyond those 1.5 eV. Within 1.5 eV of the Fermi level it is lowest (0.15) at +0.40 eV."]}, "run_times": {"this_property": ["Our DFT code, r²SCAN single point with density of states, 2 runs (11 atoms, 7×7×7 k-mesh, 13×13×13 k-mesh for the density of states): 44 to 51 s each on 16 vCPUs (AMD EPYC).", "Of these, the runs added for the analysis of the shells (methods run: r²SCAN) used 12 vCPU-minutes.", "Of these, the runs added for the analysis of the Fermi level (methods run: r²SCAN) used 14 vCPU-minutes.", "A calculation may also rest on runs that weren't added for it."]}}